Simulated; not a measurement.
{"formula": "BaNi6As2", "space_group": "P4/mmm", "property": "Bader charges", "method": {"name": "r²SCAN, with Bader's analysis of the density", "program": "our DFT code", "known_error": "In our tests on over 100 crystals, our DFT code's and VASP's mean charges of an element differed by 0.01 e in the median, and by about 0.3 e at most, in perchlorates, where our DFT code's match a calculation with all the electrons."}, "notes": ["A Bader charge is not an oxidation state: in a salt it's usually smaller, and in an alloy it also counts how the atoms share the space.", "Our own script averages the atoms' charges, and gives any maximum of the density on a bond between two like atoms of a non-metal or metalloid to those atoms.", "Electrons between the atoms, as in an electride, count as an atom's unless the density has a maximum there.", "The remaining notes are on the crystal's structure and ground state.", "r²SCAN can give a metal moments that are too large, or that the real one lacks, and can choose the wrong order."], "caution": "The crystal's structure or ground state is in some doubt; see the notes after the results.", "structure": {"cell": {"a": 4.014, "c": 8.825}, "sites": [["Ba", "1a", 0, 0, 0], ["Ni", "1b", 0, 0, 0.5], ["Ni", "1d", 0.5, 0.5, 0.5], ["Ni", "4i", 0, 0.5, 0.3467], ["As", "2h", 0.5, 0.5, 0.2146]], "relaxed_in": "r²SCAN", "starting_structure": "a calculated one from the Alexandria database"}, "values": {"mean_charges_e": {"Ba": 1.32, "Ni": 0.01, "As": -0.7}, "mean_basin_volumes_Å3": {"Ba": 25.8, "Ni": 11.9, "As": 22.4}}, "ground_state": {"method": "r²SCAN", "program": "our DFT code", "energy_above_hull_meV_per_atom": 83, "magnetic_order": "ferromagnetic", "kind_of_order_is_decided_in_this_method": false}, "notes_on_the_results": {"notes": ["The remaining notes are on the crystal's structure and ground state.", "The magnetic order is undecided, since the lowest states are too close to rank with confidence."]}, "run_times": {"this_property": ["Our DFT code, r²SCAN single point with Bader charges (9 atoms, 576 k-points, spin-polarised): 2.7 min on 4 vCPUs (Intel Xeon)."]}}